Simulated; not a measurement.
{"formula": "MgNi2RhC", "space_group": "P4/mmm", "property": "orbital make-up of the electronic states", "method": {"name": "r²SCAN, with Löwdin's projections of the states", "program": "our DFT code", "known_error": "In our tests on 61 crystals, our DFT code and VASP agreed within 0.05 eV on a centre and 1 point on a share nine times in ten, but another choice of orbitals often changes a share by 10 to 60% of itself, and typically moves a centre by 0.1 eV, or by 0.3 for an early metal's d and 0.7 for a metal's p."}, "notes": ["Our DFT code projects the states on free atoms' orbitals, made orthogonal by Löwdin's method, and our own script averages over energy, so counts and shares are approximate.", "A shell's centre is the mean energy of the middle 80% of its filled states, over all its element's atoms, and its marks are the means around their 10% and 90% points. Its count includes its share of the bonds, so a formally empty shell has one too.", "Energies are from the Fermi level, and states are counted down to −12 eV, or −17 for C 2p. A shell may have gaps between its marks, so its centre is a mean and needn't be a level. Weight in a distant band can pull a mark far out, and the centre too.", "Densities of states are of both spins, and are converged to about 5%, except beside narrow peaks and in dips. Those at the Fermi level are averaged over about 0.1 eV, so beside a steep edge they take in its tail.", "The rest of the states lies in shells that aren't named, such as most elements' outer s, or in no orbital, as between the atoms. Most metals' empty p shells aren't projected on, so their neighbours' counts and shares take in part of that weight."], "caution": "The crystal's structure or ground state is in some doubt; see the notes after the results.", "structure": {"cell": {"a": 3.809, "c": 4.001}, "sites": [["Mg", "1a", 0, 0, 0], ["Ni", "2e", 0, 0.5, 0.5], ["Rh", "1c", 0.5, 0.5, 0], ["C", "1d", 0.5, 0.5, 0.5]], "relaxed_in": "r²SCAN", "starting_structure": "a calculated one from the Alexandria database"}, "values": {"filled_shells": {"Ni 3d": {"electrons_per_atom": 8.8, "centre_eV": -2.17, "lower_mark_eV": -4.3, "upper_mark_eV": -0.9}, "Rh 4d": {"electrons_per_atom": 8.3, "centre_eV": -3.25, "lower_mark_eV": -6.1, "upper_mark_eV": -1.2}, "C 2p": {"electrons_per_atom": 3.5, "centre_eV": -5.94, "lower_mark_eV": -7.6, "upper_mark_eV": -2.6}}, "states_at_the_fermi_level_per_eV_per_atom": 0.58, "mean_states_per_eV_per_atom_in_ranges_from_the_fermi_level": {"−1.5 to 0 eV": 0.95, "−0.3 to 0 eV": 0.56, "0 to 0.3 eV": 0.59, "0 to 1.5 eV": 0.41}, "shares_at_the_fermi_level_percent": {"Ni 3d": 51, "Rh 4d": 18, "C 2p": 15, "the rest": 15}, "states_at_the_fermi_level_per_eV_per_atom_of_its_element": {"Ni 3d": 0.75, "Rh 4d": 0.54, "C 2p": 0.44}}, "ground_state": {"method": "r²SCAN", "program": "our DFT code", "energy_above_hull_meV_per_atom": 35, "magnetic_order": "antiferromagnetic", "kind_of_order_is_decided_in_this_method": false}, "notes_on_the_results": {"notes": ["Within 1.5 eV of the Fermi level the density of states, per eV and atom and averaged over about 0.1 eV, is highest (2.17) at −1.40 eV. It stays above half of that from −2.53 to −1.12 eV, which reaches beyond those 1.5 eV. Within 1.5 eV of the Fermi level it is lowest (0.11) at −0.45 eV.", "The remaining notes are on the crystal's structure and ground state.", "The magnetic order is undecided, since the lowest states are too close to rank with confidence. DFT often gives a metal weak moments that the real one lacks, so this one's may not be real."]}, "run_times": {"this_property": ["Our DFT code, r²SCAN single point with density of states (5 atoms, 9×9×9 k-mesh, 4,624-point k-mesh for the density of states, spin-polarised): 26 s on 16 vCPUs (AMD EPYC)."]}}